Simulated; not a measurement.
{"series": "on bare cubic TaN(100), distorted: AlL₃ dissociates at its bond to L", "what_changes": "the ligand L", "about": "These values are gathered from the members' own records, and the series may have further members that aren't given here. A pair of members is compared in the methods that have both. The methods disagree on it if two put it in opposite orders, each by more than any stated margin, and it's otherwise too close to tell if one is within that margin. Signs are counted likewise. A percentage is null where the mean size is within the margin. Agreement between methods doesn't show that they're right.", "quantities": [{"quantity": "the barrier from the lowest earlier minimum on the surface to the saddle, in eV", "methods_and_checks": ["Plane-wave PAW DFT on slabs in the DFT code, with no zero-point terms. A learned potential proposed the structures, r²SCAN+rVV10 converged them, and any other method is a single point on those. This sort of step missed our check against measurements. Against 10 barriers from the gas to the dissociation of H₂, CH₄ and NH₃ on elemental metals, derived from experiments, r²SCAN+rVV10 was off by 0.34 eV on average (55% of their mean size), and too low in 9. Of 24 differences over 0.3 eV between those cases, r²SCAN+rVV10 had the right sign in 24, and was off by 0.26 eV (35%) on average. Most of the references are for a rigid face, where ours relaxes. That of H₂ on Ru is on the way in from the gas, where ours is a later saddle. No precursor was checked. RPBE has no dispersion term, so can put a state that dispersion binds, as it does a large adsorbed molecule, far too high. The methods' agreement is therefore also counted without it."], "members": [{"member": "Cl (monomer)", "note": "Its own record lists a doubt.", "r²SCAN+rVV10": 0.45, "rev-vdW-DF2": 0.45, "RPBE": 0.98}, {"member": "Me (monomer)", "note": "Its own record lists a doubt. The program warned of one of its states in RPBE.", "r²SCAN+rVV10": 0.58, "rev-vdW-DF2": 0.54, "RPBE": 0.54}], "agreement": {"margin": 0.03, "all methods but RPBE": {"on_each_member's_sign": {"agree": 2, "disagree": 0}, "on_each_pair's_order": {"agree": 1, "disagree": 0}}, "all methods": {"on_each_member's_sign": {"agree": 2, "disagree": 0}, "on_each_pair's_order": {"agree": 0, "disagree": 1}}, "rev-vdW-DF2 against r²SCAN+rVV10": {"on_each_member's_sign": {"agree": 2, "disagree": 0}, "on_each_pair's_order": {"agree": 1, "disagree": 0}, "mean_difference": -0.02, "mean_absolute_difference_as_percent_of_the_mean_size": 3.9, "mean_absolute_difference_in_changes_between_members_as_percent_of_their_mean_size": 30.8}, "RPBE against r²SCAN+rVV10": {"on_each_member's_sign": {"agree": 2, "disagree": 0}, "on_each_pair's_order": {"agree": 0, "disagree": 1}, "mean_difference": 0.245, "mean_absolute_difference_as_percent_of_the_mean_size": 55.3, "mean_absolute_difference_in_changes_between_members_as_percent_of_their_mean_size": 438.5}}}, {"quantity": "the largest rise on the whole way from the reactants to the products, any desorption included, in eV", "methods_and_checks": ["Plane-wave PAW DFT on slabs in the DFT code, with no zero-point terms. A learned potential proposed the structures, r²SCAN+rVV10 converged them, and any other method is a single point on those. This sort of step missed our check against measurements. Against 10 barriers from the gas to the dissociation of H₂, CH₄ and NH₃ on elemental metals, derived from experiments, r²SCAN+rVV10 was off by 0.34 eV on average (55% of their mean size), and too low in 9. Of 24 differences over 0.3 eV between those cases, r²SCAN+rVV10 had the right sign in 24, and was off by 0.26 eV (35%) on average. Most of the references are for a rigid face, where ours relaxes. That of H₂ on Ru is on the way in from the gas, where ours is a later saddle. No precursor was checked. RPBE has no dispersion term, so can put a state that dispersion binds, as it does a large adsorbed molecule, far too high. The methods' agreement is therefore also counted without it."], "members": [{"member": "Cl (monomer)", "note": "Its own record lists a doubt.", "r²SCAN+rVV10": 0.45, "rev-vdW-DF2": 0.45, "RPBE": 0.98}, {"member": "Me (monomer)", "note": "Its own record lists a doubt. The program warned of one of its states in RPBE.", "r²SCAN+rVV10": 0.58, "rev-vdW-DF2": 0.54, "RPBE": 0.54}], "agreement": {"margin": 0.03, "all methods but RPBE": {"on_each_member's_sign": {"agree": 2, "disagree": 0}, "on_each_pair's_order": {"agree": 1, "disagree": 0}}, "all methods": {"on_each_member's_sign": {"agree": 2, "disagree": 0}, "on_each_pair's_order": {"agree": 0, "disagree": 1}}, "rev-vdW-DF2 against r²SCAN+rVV10": {"on_each_member's_sign": {"agree": 2, "disagree": 0}, "on_each_pair's_order": {"agree": 1, "disagree": 0}, "mean_difference": -0.02, "mean_absolute_difference_as_percent_of_the_mean_size": 3.9, "mean_absolute_difference_in_changes_between_members_as_percent_of_their_mean_size": 30.8}, "RPBE against r²SCAN+rVV10": {"on_each_member's_sign": {"agree": 2, "disagree": 0}, "on_each_pair's_order": {"agree": 0, "disagree": 1}, "mean_difference": 0.245, "mean_absolute_difference_as_percent_of_the_mean_size": 55.3, "mean_absolute_difference_in_changes_between_members_as_percent_of_their_mean_size": 438.5}}}, {"quantity": "the saddle's energy from the gas, in eV", "methods_and_checks": ["Plane-wave PAW DFT on slabs in the DFT code, with no zero-point terms. A learned potential proposed the structures, r²SCAN+rVV10 converged them, and any other method is a single point on those. This sort of step missed our check against measurements. Against 10 barriers from the gas to the dissociation of H₂, CH₄ and NH₃ on elemental metals, derived from experiments, r²SCAN+rVV10 was off by 0.34 eV on average (55% of their mean size), and too low in 9. Of 24 differences over 0.3 eV between those cases, r²SCAN+rVV10 had the right sign in 24, and was off by 0.26 eV (35%) on average. Most of the references are for a rigid face, where ours relaxes. That of H₂ on Ru is on the way in from the gas, where ours is a later saddle. No precursor was checked. RPBE has no dispersion term, so can put a state that dispersion binds, as it does a large adsorbed molecule, far too high. The methods' agreement is therefore also counted without it."], "members": [{"member": "Cl (monomer)", "note": "Its own record lists a doubt.", "r²SCAN+rVV10": -3.0, "rev-vdW-DF2": -2.58, "RPBE": -0.98}, {"member": "Me (monomer)", "note": "Its own record lists a doubt. The program warned of one of its states in RPBE.", "r²SCAN+rVV10": -1.92, "rev-vdW-DF2": -1.48, "RPBE": 0.02}], "agreement": {"margin": 0.03, "all methods but RPBE": {"on_each_member's_sign": {"agree": 2, "disagree": 0}, "on_each_pair's_order": {"agree": 1, "disagree": 0}}, "all methods": {"on_each_member's_sign": {"agree": 1, "disagree": 0, "too_close_to_tell": 1}, "on_each_pair's_order": {"agree": 1, "disagree": 0}}, "rev-vdW-DF2 against r²SCAN+rVV10": {"on_each_member's_sign": {"agree": 2, "disagree": 0}, "on_each_pair's_order": {"agree": 1, "disagree": 0}, "mean_difference": 0.43, "mean_absolute_difference_as_percent_of_the_mean_size": 17.5, "mean_absolute_difference_in_changes_between_members_as_percent_of_their_mean_size": 1.9}, "RPBE against r²SCAN+rVV10": {"on_each_member's_sign": {"agree": 1, "disagree": 0, "too_close_to_tell": 1}, "on_each_pair's_order": {"agree": 1, "disagree": 0}, "mean_difference": 1.98, "mean_absolute_difference_as_percent_of_the_mean_size": 80.5, "mean_absolute_difference_in_changes_between_members_as_percent_of_their_mean_size": 7.4}}}, {"quantity": "the adsorption energy, in eV", "methods_and_checks": ["Plane-wave PAW DFT on slabs in the DFT code, with no zero-point terms. A learned potential proposed the structures, r²SCAN+rVV10 converged them, and any other method is a single point on those. This sort of step missed our check against measurements. Against 10 barriers from the gas to the dissociation of H₂, CH₄ and NH₃ on elemental metals, derived from experiments, r²SCAN+rVV10 was off by 0.34 eV on average (55% of their mean size), and too low in 9. Of 24 differences over 0.3 eV between those cases, r²SCAN+rVV10 had the right sign in 24, and was off by 0.26 eV (35%) on average. Most of the references are for a rigid face, where ours relaxes. That of H₂ on Ru is on the way in from the gas, where ours is a later saddle. No precursor was checked. RPBE has no dispersion term, so can put a state that dispersion binds, as it does a large adsorbed molecule, far too high. The methods' agreement is therefore also counted without it."], "members": [{"member": "Cl (monomer)", "note": "Its own record lists a doubt.", "r²SCAN+rVV10": -3.45, "rev-vdW-DF2": -3.03, "RPBE": -1.96}, {"member": "Me (monomer)", "note": "Its own record lists a doubt.", "r²SCAN+rVV10": -2.5, "rev-vdW-DF2": -2.02, "RPBE": -0.51}], "agreement": {"margin": 0.03, "all methods but RPBE": {"on_each_member's_sign": {"agree": 2, "disagree": 0}, "on_each_pair's_order": {"agree": 1, "disagree": 0}}, "all methods": {"on_each_member's_sign": {"agree": 2, "disagree": 0}, "on_each_pair's_order": {"agree": 1, "disagree": 0}}, "rev-vdW-DF2 against r²SCAN+rVV10": {"on_each_member's_sign": {"agree": 2, "disagree": 0}, "on_each_pair's_order": {"agree": 1, "disagree": 0}, "mean_difference": 0.45, "mean_absolute_difference_as_percent_of_the_mean_size": 15.1, "mean_absolute_difference_in_changes_between_members_as_percent_of_their_mean_size": 6.3}, "RPBE against r²SCAN+rVV10": {"on_each_member's_sign": {"agree": 2, "disagree": 0}, "on_each_pair's_order": {"agree": 1, "disagree": 0}, "mean_difference": 1.74, "mean_absolute_difference_as_percent_of_the_mean_size": 58.5, "mean_absolute_difference_in_changes_between_members_as_percent_of_their_mean_size": 52.6}}}, {"quantity": "the reaction energy, in eV", "methods_and_checks": ["Plane-wave PAW DFT on slabs in the DFT code, with no zero-point terms. A learned potential proposed the structures, r²SCAN+rVV10 converged them, and any other method is a single point on those. This sort of step missed our check against measurements. Against 10 barriers from the gas to the dissociation of H₂, CH₄ and NH₃ on elemental metals, derived from experiments, r²SCAN+rVV10 was off by 0.34 eV on average (55% of their mean size), and too low in 9. Of 24 differences over 0.3 eV between those cases, r²SCAN+rVV10 had the right sign in 24, and was off by 0.26 eV (35%) on average. Most of the references are for a rigid face, where ours relaxes. That of H₂ on Ru is on the way in from the gas, where ours is a later saddle. No precursor was checked. RPBE has no dispersion term, so can put a state that dispersion binds, as it does a large adsorbed molecule, far too high. The methods' agreement is therefore also counted without it."], "members": [{"member": "Cl (monomer)", "note": "Its own record lists a doubt.", "r²SCAN+rVV10": -3.41, "rev-vdW-DF2": -2.95, "RPBE": -1.48}, {"member": "Me (monomer)", "note": "Its own record lists a doubt. The program warned of one of its states in RPBE.", "r²SCAN+rVV10": -2.33, "rev-vdW-DF2": -1.81, "RPBE": -0.53}], "agreement": {"margin": 0.03, "all methods but RPBE": {"on_each_member's_sign": {"agree": 2, "disagree": 0}, "on_each_pair's_order": {"agree": 1, "disagree": 0}}, "all methods": {"on_each_member's_sign": {"agree": 2, "disagree": 0}, "on_each_pair's_order": {"agree": 1, "disagree": 0}}, "rev-vdW-DF2 against r²SCAN+rVV10": {"on_each_member's_sign": {"agree": 2, "disagree": 0}, "on_each_pair's_order": {"agree": 1, "disagree": 0}, "mean_difference": 0.49, "mean_absolute_difference_as_percent_of_the_mean_size": 17.1, "mean_absolute_difference_in_changes_between_members_as_percent_of_their_mean_size": 5.6}, "RPBE against r²SCAN+rVV10": {"on_each_member's_sign": {"agree": 2, "disagree": 0}, "on_each_pair's_order": {"agree": 1, "disagree": 0}, "mean_difference": 1.87, "mean_absolute_difference_as_percent_of_the_mean_size": 65.0, "mean_absolute_difference_in_changes_between_members_as_percent_of_their_mean_size": 12.0}}}]}